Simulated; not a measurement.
{"formula": "Ca3Ni2Ga4", "space_group": "C2/m", "property": "orbital make-up of the electronic states", "method": {"name": "r²SCAN, with Löwdin's projections of the states", "program": "our DFT code", "known_error": "In our tests on 61 crystals, our DFT code and VASP agreed within 0.05 eV on a centre and 1 point on a share nine times in ten, but another choice of orbitals often changes a share by 10 to 60% of itself, and typically moves a centre by 0.1 eV, or by 0.3 for an early metal's d and 0.7 for a metal's p."}, "notes": ["Our DFT code projects the states on free atoms' orbitals, made orthogonal by Löwdin's method, and our own script averages over energy, so counts and shares are approximate.", "A shell's centre is the mean energy of the middle 80% of its filled states, over all its element's atoms, and its marks are the means around their 10% and 90% points. Its count includes its share of the bonds, so a formally empty shell has one too.", "Energies are from the Fermi level, and states are counted down to −12 eV, or −17 for Ga 4s and Ga 4p. A shell may have gaps between its marks, so its centre is a mean and needn't be a level. Weight in a distant band can pull a mark far out, and the centre too.", "Densities of states are of both spins, and are converged to about 5%, except beside narrow peaks and in dips. Those at the Fermi level are averaged over about 0.1 eV, so beside a steep edge they take in its tail.", "The rest of the states lies in shells that aren't named, such as most elements' outer s, or in no orbital, as between the atoms. Most metals' empty p shells aren't projected on, so their neighbours' counts and shares take in part of that weight.", "The empty d shell of Ca is projected on for the shares, and not for the counts.", "The d shell of Ca is wide enough to take in part of the neighbours' states, so its weight at the Fermi level can be too high."], "values": {"filled_shells": {"Ni 3d": {"electrons_per_atom": 8.9, "centre_eV": -1.72, "lower_mark_eV": -2.7, "upper_mark_eV": -0.9}, "Ga 4s": {"electrons_per_atom": 1.3, "centre_eV": -6.38, "lower_mark_eV": -9.2, "upper_mark_eV": -2.2}, "Ga 4p": {"electrons_per_atom": 2.7, "centre_eV": -2.54, "lower_mark_eV": -6.6, "upper_mark_eV": -0.4}}, "states_at_the_fermi_level_per_eV_per_atom": 0.55, "mean_states_per_eV_per_atom_in_ranges_from_the_fermi_level": {"−1.5 to 0 eV": 0.74, "−0.3 to 0 eV": 0.62, "0 to 0.3 eV": 0.44, "0 to 1.5 eV": 0.48}, "shares_at_the_fermi_level_percent": {"Ga 4p": 40, "Ni 3d": 26, "Ca 3d": 24, "Ga 4s": 3, "the rest": 6}, "states_at_the_fermi_level_per_eV_per_atom_of_its_element": {"Ca 3d": 0.4, "Ni 3d": 0.64, "Ga 4s": 0.039, "Ga 4p": 0.49}}, "structure": {"cell": {"a": 10.805, "b": 4.16, "c": 8.449, "beta": 106.82}, "sites": [["Ca", "2a", 0, 0, 0], ["Ca", "4i", 0.3812, 0, 0.6235], ["Ni", "4i", 0.3137, 0, 0.2264], ["Ga", "4i", 0.0959, 0, 0.6462], ["Ga", "4i", 0.2827, 0, 0.9276]], "relaxed_in": "r²SCAN", "starting_structure": "a calculated one from the Alexandria database"}, "ground_state": {"method": "r²SCAN", "program": "our DFT code", "energy_above_hull_meV_per_atom": 69, "magnetic_order": "none"}, "notes_on_the_results": {"notes": ["Within 1.5 eV of the Fermi level the density of states, per eV and atom and averaged over about 0.1 eV, is highest (2.88) at the lower end of that range. Within 1.5 eV of the Fermi level it is lowest (0.40) at −0.35 eV.", "The remaining notes are on the crystal's structure and ground state.", "Another structure of this formula, one from Alexandria in space group C2/m too but with its atoms arranged differently, lies 20 meV per atom below the crystal."]}, "run_times": {"this_property": ["Our DFT code, r²SCAN single point with density of states, 2 runs (9 atoms, 405 k-points, 2,312-point k-mesh for the density of states): 91 s to 1.7 min each on 16 vCPUs (Intel Xeon).", "Of these, the runs added for the analysis of the shells (methods run: r²SCAN) used 27 vCPU-minutes.", "Of these, the runs added for the analysis of the Fermi level (methods run: r²SCAN) used 24 vCPU-minutes.", "A calculation may also rest on runs that weren't added for it."]}}